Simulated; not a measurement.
{"formula": "Nb5VIr2", "space_group": "P-4m2", "property": "Bader charges", "method": {"name": "r²SCAN, with Bader's analysis of the density", "program": "our DFT code", "known_error": "In our tests on over 100 crystals, our DFT code's and VASP's mean charges of an element differed by 0.01 e in the median, and by about 0.3 e at most, in perchlorates, where our DFT code's match a calculation with all the electrons."}, "notes": ["Sites are numbered by element in the order of the structure's list, and are given only where an element's atoms differ by 0.05 e or more.", "A Bader charge is not an oxidation state: in a salt it's usually smaller, and in an alloy it also counts how the atoms share the space.", "Our own script averages the atoms' charges, and gives any maximum of the density on a bond between two like atoms of a non-metal or metalloid to those atoms.", "Electrons between the atoms, as in an electride, count as an atom's unless the density has a maximum there.", "The values leave out spin–orbit coupling."], "values": {"mean_charges_e": {"Nb": 0.76, "V": 0.78, "Ir": -2.29}, "charges_of_unlike_sites_e": {"Nb1": 0.72, "Nb2": 0.77}, "mean_basin_volumes_Å3": {"Nb": 14.6, "V": 11.5, "Ir": 23.7}}, "structure": {"cell": {"a": 5.105, "c": 5.066}, "sites": [["Nb", "1a", 0, 0, 0], ["Nb", "4k", 0.2488, 0.5, 0.2531], ["V", "1d", 0, 0, 0.5], ["Ir", "2g", 0, 0.5, 0.7483]], "relaxed_in": "r²SCAN", "starting_structure": "a calculated one from the Open Quantum Materials Database"}, "ground_state": {"method": "r²SCAN", "program": "our DFT code", "energy_above_hull_meV_per_atom": 33, "magnetic_order": "none"}, "run_times": {"this_property": ["Our DFT code, r²SCAN single point with Bader charges (8 atoms, 640 k-points): 57 s on 4 vCPUs (Intel Xeon)."]}}